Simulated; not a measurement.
{"property": "adsorption energy", "adsorbate": "Ru(chd)(CO)3", "adsorbate_name": "tricarbonyl(1,3-cyclohexadiene)ruthenium", "adsorbate_formula": "C9H8O3Ru", "surface": "bare β-Mo₂N(001)", "series": ["Adsorption of compounds of Ru on bare β-Mo₂N(001), changing the ligands"], "definition": "The energy of the slab with one adsorbate, less those of the relaxed clean slab and the free adsorbate, so that a negative one means binding. It has no zero-point, thermal or spin–orbit term.", "method": "Plane-wave PAW DFT, with a dipole correction and Gaussian smearing of 0.2 eV, extrapolated to none. r²SCAN+rVV10 relaxed the slabs at a cutoff of 570 eV with a shifted 2×2 mesh, and their energies are single points with a Γ-centred 3×3 mesh. rev-vdW-DF2 and vdW-DF2 each relaxed the lowest structure and its references again, with no search of its own (so a looser form may be lower in it) and with the slab scaled to its own lattice, at 510 eV (570 for vdW-DF2). The free adsorbate is in a box, at Γ with 0.01 eV of smearing, relaxed from a conformer that the learned potential OrbMol chose. The DFT code's cutoffs are the middle of a smooth edge, and its single points have its search for lower electronic states. The slab's runs have no spin, though r²SCAN+rVV10 would lower the clean one's free energy at this smearing by 0.04 eV by making it magnetic, which is probably an artefact.", "slab": "The slab was cut from the bulk crystal, with 4 atomic layers. The lowest 2 are held at the bulk's places. The best arrangements from annealing with the learned potential PET-MAD-S were at most 0.01 eV lower in DFT. Its cell has 64 Mo and 32 N, and one adsorbate on one side, which is 0.69 per nm².", "search": "The learned potential PET-MAD with D3 and another learned potential proposed poses from 240 starts and 48 further moves. DFT took a few steps in 17 trials, and went on to relax 4. The search was for the whole molecule, and didn't look for its reactions, whose products may lie much lower. A further search with PET-MAD, from 80 more starts, let the molecule's ligands slip on its metal, and DFT's trials include its best whole poses. Starts were put in contact, so a barrier may lie between the gas and a structure here.", "known_errors": "Against 5 measured energies of small molecules on RuO₂, IrO₂ and TiN, r²SCAN+rVV10 failed our check. It missed them by 0.47 eV on average (41% of their mean), mostly binding too strongly. The other methods' errors in the energies were 31% in rev-vdW-DF2, 17% in vdW-DF2 and 36% in RPBE. None of those adsorbates had Ru. Against the RPA on its own structures, on Cu, Ru, Mo and TiN, r²SCAN+rVV10 bound molecules more strongly by 0.42 eV on average (44%, in 38 cases), and atoms and radicals by 0.45 eV (12%, in 17). rev-vdW-DF2 did so by 21% and 13%. In 70 random cases, two searches that were at least as thorough as this one differed by over 0.05 eV in five (by up to 1.2 eV, or about 50%), and in a sixth only one of them found a minimum with the molecule whole. So a lower structure is missed in a few per cent or more. In 25 cases, 1.3 to 2 times the area moved the energy by 0.02 eV on average (1%), and 0.19 at most. On ten metallic faces two more held layers moved CO's and O's energies by 0.06 eV on average (2%), and by 0.13 at most.", "notes": ["The energies here count from a higher, metastable form."], "adsorption_energy_eV": {"r²SCAN+rVV10": -3.64, "rev-vdW-DF2": -3.16, "vdW-DF2": -1.78}, "agreement": "The 3 functionals agree on the sign. They span 1.86 eV, or 51% of r²SCAN+rVV10's value.", "lower_product_from_another_start": {"about": "So in r²SCAN+rVV10 the whole adsorbate is at best metastable. The barrier to this wasn't calculated and may be high, and other products may lie lower.", "binding": "It is split into C8H8O2Ru (bonded to the surface's Mo and N) and CO (bonded to the surface's Mo). Within the adsorbate 1 Ru–C bond opened.", "energy_from_the_same_zero_eV": {"r²SCAN+rVV10": -4.39, "rev-vdW-DF2": -3.91, "vdW-DF2": -1.8}}, "log10_of_the_desorption_rate_per_s": {"about": "Only an estimate, which takes the binding energy for the barrier. Its prefactor of 1e16 per second is assumed, and could be off by two or three powers of ten. Each 0.1 eV of error in the energy is about another, and r²SCAN+rVV10 mostly binds too strongly, so the true rate is probably higher, and may lie outside the range. A reaction may come first.", "150 °C": {"r²SCAN+rVV10": -27, "range_over_the_functionals": [-27, -5]}, "300 °C": {"r²SCAN+rVV10": -16, "range_over_the_functionals": [-16, 0]}}, "in_r²SCAN+rVV10": {"geometry": {"about": "A bond here is a distance within 0.4 Å of the sum of two covalent radii, or 0.3 Å with H.", "binding": "2 of its C are each bonded to 2 Mo of the surface; 1 of its O is bonded to 2 Mo of the surface; 2 of its O are each bonded to 1 Mo of the surface; 1 of its C is bonded to 1 Mo of the surface.", "bonds_to_the_surface": {"adsorbate C (which had bonds to 1 O and 1 Ru) to surface Mo (which had 2 N among its neighbours)": {"ang": [2.16, 2.27], "bond_index_ICOBI": [0.68, 0.48]}, "adsorbate C (which had bonds to 1 O and 1 Ru) to surface Mo (which had 3 N among its neighbours)": {"ang": [2.16, 2.31, 2.53], "bond_index_ICOBI": [0.6, 0.5, 0.13]}, "adsorbate O (which had bonds to 1 C) to surface Mo (which had 3 N among its neighbours)": {"ang": [2.13, 2.16], "bond_index_ICOBI": [0.37, 0.35]}, "adsorbate O (which had bonds to 1 C) to surface Mo (which had 2 N among its neighbours)": {"ang": [2.2, 2.2], "bond_index_ICOBI": [0.31, 0.3]}}, "height_of_its_lowest_C_over_the_outermost_Mo_and_N_ang": 1.13, "its_most_changed_bonds_free_and_adsorbed_ang": {"C–O": [[1.146, 1.333], [1.146, 1.242], [1.146, 1.232]], "Ru–C": [[2.223, 2.323], [1.907, 1.97], [1.914, 1.97], [2.224, 2.262]], "C–C": [[1.434, 1.408], [1.433, 1.416], [1.415, 1.432], [1.514, 1.506]]}, "largest_move_in_the_slab_but_for_H_ang": {"N": 0.5}, "shortest_distance_to_its_periodic_images_ang": 7.12}, "parts_of_the_energy_eV": {"straining_the_slab": 1.74, "straining_the_adsorbate": 3.82, "joining_the_two_in_those_shapes": -9.2}, "rVV10's_term_within_the_whole_eV": -0.99, "bader_charges_e": {"net_on_the_adsorbate's_atoms": -2.19, "at_its_closest_bonds_before_and_after": {"adsorbate O (which had bonds to 1 C)": [-1.19, -1.19], "surface Mo (which had 2 N among its neighbours)": [0.62, 0.98], "adsorbate C (which had bonds to 1 O and 1 Ru)": [1.0, 0.47], "surface Mo (which had 3 N among its neighbours)": [0.94, 1.2]}}, "dipole_of_the_free_adsorbate_debye": 3.11, "work_function_clean_and_covered_eV": [3.79, 3.73], "d_band_centre_of_the_clean_site_from_the_fermi_level_eV": {"Mo": -0.34}, "other_relaxed_structures": [{"binding": "1 of its C is bonded to 2 Mo of the surface; 1 of its C is bonded to 1 Mo of the surface; 1 of its C is bonded to 3 Mo of the surface; 3 of its O are each bonded to 1 Mo of the surface.", "closest_bonds": ["adsorbate C (which had bonds to 1 O and 1 Ru) to surface Mo (which had 2 N among its neighbours), 2.08 Å", "adsorbate C (which had bonds to 1 O and 1 Ru) to surface Mo (which had 3 N among its neighbours), 2.16 Å"], "energy_from_the_same_zero_eV": -3.48}, {"binding": "Its Ru is bonded to 1 Mo of the surface; 2 of its C are each bonded to 2 Mo of the surface; 2 of its O are each bonded to 2 Mo of the surface; 1 of its O is bonded to 1 Mo of the surface.", "closest_bonds": ["adsorbate Ru (which had bonds to 7 C) to surface Mo (which had 3 N among its neighbours), 2.78 Å", "adsorbate C (which had bonds to 1 O and 1 Ru) to surface Mo (which had 3 N among its neighbours), 2.12 Å"], "energy_from_the_same_zero_eV": -3.25}], "structure": {"about": "In Å, from the slab's nearest atom, with z along the outward normal.", "cell_ang": [[12.014, 0.0, 0.0], [0.0, 12.014, 0.0], [0.0, 0.0, 27.0]], "adsorbate": ["Ru -3.04 1.54 2.60", "C -3.94 -0.13 5.08", "C -2.57 -0.70 4.70", "C -1.69 0.35 4.06", "C -1.76 1.71 4.41", "C -3.07 2.22 4.68", "C -4.12 1.28 4.58", "H -4.06 -0.13 6.17", "H -4.74 -0.76 4.68", "H -2.06 -1.10 5.58", "H -2.68 -1.54 4.00", "H -0.75 -0.01 3.64", "H -0.90 2.37 4.32", "H -3.23 3.28 4.85", "H -5.13 1.67 4.58", "C -4.24 0.16 1.89", "O -5.43 -0.14 2.12", "C -1.62 1.57 1.24", "O -0.32 1.48 1.50", "C -4.21 2.89 1.93", "O -5.38 3.29 2.00"], "nearest_atoms_of_the_slab": ["Mo 0.00 0.00 0.00", "Mo -2.98 0.12 0.14", "Mo -5.92 -0.13 0.01", "Mo -2.75 3.06 0.15", "Mo -5.81 3.11 -0.14", "Mo 0.16 2.92 -0.09", "N -4.48 1.55 -0.19", "N 1.75 1.53 0.04", "N -7.38 4.62 0.27", "N -7.44 -1.55 0.30", "Mo -1.31 1.62 -1.82", "N -1.34 4.63 0.34", "N -1.37 -1.56 0.31", "Mo -5.87 6.05 -0.03", "Mo -5.87 -2.98 -0.11", "N -2.88 3.04 -1.94", "N 0.15 0.05 -2.00", "Mo -2.90 -2.95 0.01"]}}, "as_the_other_functionals_relaxed_it": {"rev-vdW-DF2": {"lattice_longer_by_percent": 0.3, "bond_from_its_C_to_Mo_ang": 2.17}, "vdW-DF2": {"lattice_longer_by_percent": 2.9, "binding": "1 of its C is bonded to 2 Mo of the surface; 1 of its C is bonded to 1 Mo of the surface; 1 of its O is bonded to 2 Mo of the surface; 2 of its O are each bonded to 1 Mo of the surface.", "bond_from_its_C_to_Mo_ang": 2.14}}, "orbital_levels_from_the_vacuum_eV": {"about": "An empty level within 1.2 eV of the vacuum is left out.", "r²SCAN+rVV10": {"free_adsorbate": {"highest_filled": -5.76, "lowest_empty": -1.55}}}, "runs_below": "They are those on the slab with its adsorbate, and any that ran out of memory. The references' had like inputs, and are left out with their warnings. The first steps were stopped after six on purpose, which the DFT code can call a failure.", "run_times": ["relaxations with a learned potential, and not DFT (117 atoms): 48 s on one shared H100.", "search for poses with the learned potential PET-MAD-S 1.6.0 and D3, 2 runs (117 atoms): 1,048 to 1,221 s each on 16 vCPUs (Intel Xeon).", "r²SCAN+rVV10 first steps from several poses in the DFT code, 5 runs (117 atoms): 1,228 to 2,952 s each on 8 vCPUs (AMD EPYC, Intel Xeon).", "r²SCAN+rVV10 relaxation, 4 runs (117 atoms): 500 to 3,636 s each on 8 vCPUs (AMD EPYC, Intel Xeon).", "r²SCAN+rVV10 single point, 4 runs (117 atoms): 379 to 1,146 s each on 16 vCPUs (AMD EPYC, Intel Xeon).", "rev-vdW-DF2 relaxation, 2 runs (117 atoms): 763 to 802 s each on 8 vCPUs (AMD EPYC, Intel Xeon).", "rev-vdW-DF2 single point, 2 runs (117 atoms): 205 to 244 s each on 16 vCPUs (Intel Xeon).", "vdW-DF2 relaxation, 2 runs (117 atoms): 1,705 to 1,844 s each on 8 vCPUs (AMD EPYC).", "vdW-DF2 single point, 2 runs (117 atoms): 182 to 366 s each on 16 vCPUs (Intel Xeon)."]}